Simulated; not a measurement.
{"property": "local vibrational modes of a defect", "host": "germanium", "formula": "Ge", "defect": "Al on a site of Ge paired with an interstitial H", "symbol": "Al_Ge–H_i", "charge": "0", "space_group_of_the_host": "Fd-3m", "series": ["Local modes of an interstitial H paired with another defect, in germanium", "Local modes of Al_Ge–H_i in germanium, by charge", "Local modes of Al_Ge–H_i(0) across hosts"], "method": "Every value is calculated by DFT, and not measured, in the plane-wave PAW program VASP 6.6.1, and is in the meta-GGA r²SCAN unless it's under another method's name. The cell has 64 sites, on the measured lattice (at 298 K, doi:10.1107/S0021889875010965), with a shifted 2×2×2 k-mesh, a cutoff of 500 eV and the PAW files Al, Ge_d and H_GW. Each run began with a rough one in PBEsol. The form and spin that it starts from were the lowest at this charge in HSE06, in a search of many sites, shapes and spins in our DFT code, on an earlier build, in which this charge is stable for some Fermi levels. That leaves out states whose carrier spreads into the host's bands. Such a search misses a lower form in about 4% of cases. r²SCAN relaxed that start, and moved each light atom (H#2 and Al#1) by ±0.02 Å along three axes. The other force constants began as the perfect supercell's in r²SCAN, with guessed springs for new bonds. Those that a local mode needs were then calculated, by further moves along it, until at least 95% of it lay along calculated moves. That analysis is by our own code. To compare methods, r²SCAN, the screened hybrid HSE06 and the GGAs PBEsol and RPBE were each set to relax the defect in a cell of 64 sites with one k-point, and to move it there along the highest of those modes, up to three (only the highest of a degenerate set), allowing for a small change in their shape. All keep that one lattice. Each method's own would change its values. A stretch's anharmonic levels solve Schrödinger's equation on r²SCAN's curve along that mode alone. That leaves out its coupling to bends, rotation and the neighbours' own motion, which matters most for H between two atoms or in a strong hydrogen bond. There is no dispersion term, spin–orbit coupling, temperature or zero-point expansion of the lattice.", "lab_check": "For modes of H, r²SCAN passed a check against 43 measured lines, mostly stretches, in Si, Ge, III–V and II–VI compounds and oxides. Taking the anharmonic fundamental where one is given, it was 3.3% off on average and 12% at worst, and its changes between defects in one host were 15% off, with the right sign in all 61 that were over 3%. Ten of those stretches have only a harmonic value, which was 5% too high on average. With the same anharmonic shifts, HSE06 was about 4% off (mostly too high), PBEsol 6% (mostly too low) and RPBE 3%. For modes of heavier atoms, r²SCAN passed a check against 45 measured lines in semiconductors, with none in an oxide. It found no mode for one. Its harmonic values of the rest were 2.0% off on average and 9% at worst, and its changes between defects in one host were 8% off, with the right sign in 269 of the 270 that were over 3%. HSE06 was about 2% off, and PBEsol and RPBE 3 to 4% too low. Over both H and heavier atoms, 45 isotope shifts were 4.6% off. Most of the measured lines were read in abstracts, reviews and tables, and no mode in a gap of the host's bands was among them.", "known_error": "No larger cell was tried in this host. In silicon, a cell of this size with this k-mesh mostly gave wavenumbers up to 3% lower than one of 216 sites, and another structure for H beside Pt or Ag. Harder PAW files at 950 eV changed 115 defects' modes by 0.5% on average and 7% at most. Moving every atom changed three defects' by at most 0.2%. A mode near a band's edge can count as local in one cell and not in another, and one can be missed if it's weakly localised, above all in a gap, or if it lies mostly on a displaced neighbour. Under 1,000 cm⁻¹ HSE06's values, which come from its forces, are now and then rough. ", "definitions": "A local mode here lies outside the perfect crystal's phonon bands (over 1% above their top, or in a gap and 2.5% clear of them), and has at least 30% of its kinetic energy on the light atoms and their neighbours. The defect's other atoms may have modes of their own, which are given apart, and only where they were calculated and lie over 2% above the bands. The point group is that of the atoms within about 3 Å of the defect, to 0.05 Å. Modes that it makes degenerate are given as one, at their mean, since the cell's shape and its k-points can split them, and can lower the point group too. Wavenumbers are harmonic unless they're called anharmonic, and are for each element's commonest isotope. Whether a mode shows in infrared absorption or Raman scattering isn't calculated. A light atom's force constants and own wavenumbers are with every other atom held, along its three principal axes, and aren't lines of a spectrum. Its quartiles are those of the wavenumbers among which its kinetic energy along that axis is shared once all atoms move. Inside the host's bands these are rough, since they rest mostly on the perfect crystal's force constants, and are no sharp lines. A small v is a vacancy.", "notes": ["A light atom's bond is 0.6% off that of the search, whose cell had 216 sites, so this cell may be too small for it."], "structure_in_r²SCAN": {"shape": "One Al lies 0.35 Å from a 4-fold site of Ge, with 1 H at 1.69 Å and 3 Ge at 2.41 to 2.42 Å. One H lies between the sites, with 1 Ge at 1.59 Å and 1 Al at 1.69 Å. Those two atoms are 1.69 Å apart.", "point_group": "Cs", "atoms_Å": {"Al#1": "0.000 0.000 0.000", "H#2": "0.759 0.760 1.305", "Ge#3": "1.809 1.810 1.865", "Ge#4": "-1.243 1.658 -1.228", "Ge#5": "1.657 -1.243 -1.228", "Ge#6": "-1.272 -1.272 1.626", "Ge#7": "0.171 3.098 3.118", "Ge#8": "3.097 0.171 3.118"}, "largest_force_left_eV/Å": 0.004}, "electrons_in_r²SCAN": {"net_spin_μB": 0, "least_gap_within_one_spin_at_the_k_point_eV": 0.89, "energies_of_other_net_spins_above_it_unrelaxed_with_64_sites_and_one_k_point_eV": {"2 μB": 0.89}}, "top_of_the_host's_phonon_bands_in_r²SCAN": "297 cm⁻¹, from the force constants of a perfect cell of 216 sites.", "local_modes": [{"r²SCAN_wavenumber_cm⁻¹": 2111, "degeneracy": 1, "lies": "611% above the host's phonon bands", "motion": "H#2 moves to and fro between Ge#3 and Al#1, lengthening one distance as it shortens the other: an asymmetric stretch.", "shares_of_its_kinetic_energy": {"H#2": 0.99}, "moves_for_a_longest_of_1": {"H#2": "-0.59 -0.59 -0.54"}, "changes_of_bonds_with_those_moves": {"H#2–Ge#3": 0.99, "Al#1–H#2": -0.96}, "direction_of_H#2's_move": "2° from a ⟨111⟩ direction", "isotopes_in_r²SCAN": [{"change": "D in place of H at H#2", "wavenumber_cm⁻¹": 1500, "shift_cm⁻¹": -611.8, "ratio_of_H's_to_D's": 1.408}], "anharmonic_in_r²SCAN": {"fundamental_cm⁻¹": "not given, as the stretch pulls on the neighbours too hard for one coordinate to describe it, which makes its harmonic value rough too", "change_in_Ge#3–H#2_in_Å_and_energy_in_eV": ["-0.314 1.127", "-0.157 0.238", "0.000 0.000", "0.157 0.203", "0.314 0.844", "0.472 2.116"]}, "by_method_with_64_sites_and_one_k_point_cm⁻¹": {"r²SCAN": 2045, "HSE06": 2044, "PBEsol": 1816, "RPBE": 1850}, "methods'_range_as_%_of_their_mean": 11.8}, {"r²SCAN_wavenumber_cm⁻¹": 654, "degeneracy": 1, "lies": "120% above the host's phonon bands", "motion": "H#2 moves across its bonds to Ge#3 and Al#1: a bend, or wag.", "shares_of_its_kinetic_energy": {"H#2": 0.85, "Al#1": 0.1, "Ge#3": 0.04}, "moves_for_a_longest_of_1": {"Al#1": "-0.03 -0.03 -0.05", "H#2": "-0.39 -0.39 0.84"}, "changes_of_bonds_with_those_moves": {"H#2–Ge#3": 0.24, "Al#1–H#2": 0.36}, "direction_of_H#2's_move": "22° from a ⟨111⟩ direction", "isotopes_in_r²SCAN": [{"change": "D in place of H at H#2", "wavenumber_cm⁻¹": 498, "shift_cm⁻¹": -155.6, "ratio_of_H's_to_D's": 1.312}], "note": "In a cell of 64 sites with one k-point it changed its shape, or by over 6%, so its value is less sure, and the methods aren't compared on it."}, {"r²SCAN_wavenumber_cm⁻¹": 409, "degeneracy": 1, "lies": "38% above the host's phonon bands", "shares_of_its_kinetic_energy": {"Al#1": 0.75, "Ge#5": 0.11, "Ge#4": 0.11, "H#2": 0.02}, "moves_for_a_longest_of_1": {"Al#1": "-0.71 0.70 0.01", "H#2": "-0.61 0.61 0.00", "Ge#4": "0.12 -0.17 0.10", "Ge#5": "0.17 -0.12 -0.11"}, "changes_of_bonds_with_those_moves": {"Al#1–Ge#5": 1.08, "Al#1–Ge#4": -1.07}, "direction_of_Al#1's_move": "1° from a ⟨110⟩ direction", "isotopes_in_r²SCAN": [{"change": "D in place of H at H#2", "wavenumber_cm⁻¹": 407, "shift_cm⁻¹": -1.2, "ratio_of_H's_to_D's": 1.003}], "by_method_with_64_sites_and_one_k_point_cm⁻¹": {"r²SCAN": 412, "HSE06": 414, "PBEsol": 402, "RPBE": 414}, "methods'_range_as_%_of_their_mean": 3.0}, {"r²SCAN_wavenumber_cm⁻¹": 397, "degeneracy": 1, "lies": "34% above the host's phonon bands", "motion": "It mainly stretches Ge#6–Al#1.", "shares_of_its_kinetic_energy": {"Al#1": 0.76, "Ge#6": 0.14, "Ge#4": 0.04, "Ge#5": 0.04}, "moves_for_a_longest_of_1": {"Al#1": "0.39 0.40 -0.83", "H#2": "0.08 0.10 -0.38", "Ge#4": "0.06 -0.11 0.08", "Ge#5": "-0.10 0.06 0.08", "Ge#6": "-0.13 -0.13 0.18"}, "changes_of_bonds_with_those_moves": {"Al#1–Ge#5": -0.63, "Al#1–Ge#4": -0.64, "Al#1–Ge#6": 1.23}, "direction_of_Al#1's_move": "21° from a ⟨111⟩ direction"}, {"r²SCAN_wavenumber_cm⁻¹": 336, "degeneracy": 1, "lies": "13% above the host's phonon bands", "motion": "H#2 moves across its bonds to Ge#3 and Al#1: a bend, or wag.", "shares_of_its_kinetic_energy": {"H#2": 0.72, "Ge#7": 0.08, "Ge#8": 0.08}, "moves_for_a_longest_of_1": {"H#2": "0.71 -0.71 0.00"}, "direction_of_H#2's_move": "0° from a ⟨110⟩ direction", "isotopes_in_r²SCAN": [{"change": "D in place of H at H#2", "no_value": "It then mixes with other modes, or no longer counts as local."}]}], "light_atoms_in_r²SCAN": [{"atom": "H#2", "neighbours_Å": {"Ge#3": 1.586, "Al#1": 1.691}, "angle_between_them_°": 150, "principal_axes": [{"axis": "-0.59 -0.59 -0.54", "force_constant_eV/Å²": 16.4, "own_wavenumber_cm⁻¹": 2103, "quartiles_cm⁻¹": [2110, 2110, 2110]}, {"axis": "-0.39 -0.38 0.84", "force_constant_eV/Å²": 1.37, "own_wavenumber_cm⁻¹": 608, "quartiles_cm⁻¹": [650, 650, 650]}, {"axis": "-0.71 0.71 0.00", "force_constant_eV/Å²": 0.37, "own_wavenumber_cm⁻¹": 314, "quartiles_cm⁻¹": [280, 340, 340]}], "harmonic_zero_point_energy_saved_by_D_meV": 54}, {"atom": "Al#1", "neighbours_Å": {"H#2": 1.691, "Ge#5": 2.408, "Ge#4": 2.408, "Ge#6": 2.425}, "principal_axes": [{"axis": "0.61 -0.26 -0.75", "force_constant_eV/Å²": 13.1, "own_wavenumber_cm⁻¹": 364, "quartiles_cm⁻¹": [270, 400, 410]}, {"axis": "0.42 -0.69 0.59", "force_constant_eV/Å²": 13.1, "own_wavenumber_cm⁻¹": 364, "quartiles_cm⁻¹": [340, 400, 410]}, {"axis": "0.67 0.67 0.31", "force_constant_eV/Å²": 8.05, "own_wavenumber_cm⁻¹": 285, "quartiles_cm⁻¹": [150, 180, 250]}]}], "bonds_by_method_with_64_sites_and_one_k_point_Å": {"H#2–Ge#3": {"r²SCAN": 1.599, "HSE06": 1.597, "PBEsol": 1.633, "RPBE": 1.631}, "Al#1–H#2": {"r²SCAN": 1.688, "HSE06": 1.697, "PBEsol": 1.716, "RPBE": 1.698}}, "host_crystal": {"primitive_cell_Å": ["0.0000 2.8289 -2.8289", "-2.8285 -2.8288 0.0000", "0.0000 2.8289 2.8289"], "supercell_matrices": {"64 sites": [[2, 4, 2], [2, 0, 2], [2, 0, -2]]}}, "run_times": ["r²SCAN relaxation, force constants and local modes, in VASP, in the small cell, on a 2×2×2 k-mesh (65 atoms): 10,932 s on 32 vCPUs (AMD EPYC).", "r²SCAN relaxation and displacements, in VASP, in the small cell (65 atoms): 1,114 s on 16 vCPUs (AMD EPYC).", "HSE06 relaxation and displacements, in VASP, in the small cell (65 atoms): 4,606 s on 32 vCPUs (Intel Xeon).", "PBEsol relaxation and displacements, in VASP, in the small cell (65 atoms): 805 s on 16 vCPUs (AMD EPYC).", "RPBE relaxation and displacements, in VASP, in the small cell (65 atoms): 1,305 s on 16 vCPUs (AMD EPYC).", "r²SCAN single point at another spin, in VASP, in the small cell (65 atoms): 184 s on 32 vCPUs (Intel Xeon)."]}